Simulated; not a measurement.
{"formula": "MgHgS2", "space_group": "Cm", "property": "relaxed structure and formation energy", "method": {"name": "r²SCAN", "program": "dft", "known_error": "On compounds other than oxides and halides in our tests, it missed measured formation enthalpies by 0.06 eV per atom and volumes by 1.6% on average. Its competing phases and elements may have used any of our builds. Put on one zero, their energies agreed within 0.13 meV per atom in nine of ten, but about one magnetic run in fifty ended in another state."}, "notes": ["A learned potential took the relaxation's first steps, and DFT finished it. No distortion of lower symmetry was looked for, except any that an order of spins or orbitals brings, so the crystal may be unstable against one.", "The values with spin–orbit coupling rest on a further run, with no atom moved. All the others leave it out.", "The hull is built from a list of measured and predicted phases of these elements, in the same method. Most of those were relaxed by a learned potential and then loosely by DFT, which in a few left the potential's cell as it was.", "A label such as Mg1 counts that element's sites, in the structure's order.", "The formation energy is relative to hcp Mg, solid Hg and orthorhombic S₈.", "The gap in r²SCAN is typically 20 to 30% too narrow, by our tests."], "structure": {"cell": {"a": 15.081, "b": 4.116, "c": 7.058, "beta": 117.5}, "sites": [["Mg", "2a", 0, 0, 0], ["Mg", "2a", 0.255, 0, 0.5928], ["Hg", "2a", 0.5037, 0, 0.4975], ["Hg", "2a", 0.748, 0, 0.0805], ["S", "2a", 0.0712, 0, 0.3911], ["S", "2a", 0.313, 0, 0.3206], ["S", "2a", 0.5568, 0, 0.9], ["S", "2a", 0.8156, 0, 0.8062]], "relaxed_in": "r²SCAN", "before_relaxation": {"source": "a calculated one from the Alexandria database", "space_group": "Cm", "cell": {"a": 15.194, "b": 4.153, "c": 7.118, "beta": 117.42}, "sites": [["Mg", "2a", 0, 0, 0], ["Mg", "2a", 0.2559, 0, 0.5928], ["Hg", "2a", 0.5049, 0, 0.4981], ["Hg", "2a", 0.7482, 0, 0.0803], ["S", "2a", 0.0724, 0, 0.3905], ["S", "2a", 0.3135, 0, 0.3206], ["S", "2a", 0.5564, 0, 0.9002], ["S", "2a", 0.816, 0, 0.8052]]}}, "values": {"formation_energy_eV_per_atom": -0.922, "energy_above_hull_meV_per_atom": 36, "cohesive_energy_eV_per_atom": 2.94, "band_gap_eV": 1.48, "gap_is_direct": true, "least_direct_gap_eV": 1.48, "density_g_per_cm3": 4.94, "volume_Å3_per_atom": 24.29, "magnetic_order": "none", "formation_energy_with_spin_orbit_eV_per_atom": -0.93, "band_gap_with_spin_orbit_eV": 1.47, "least_direct_gap_with_spin_orbit_eV": 1.47, "dimensions_of_bonding": 3, "is_polar": true, "nearest_neighbours_Å": {"Mg–S": 2.45, "Hg–S": 2.55}, "neighbours": {"Mg1 and Mg2": "4 S at 2.45 to 2.47 Å [MgS₄ tetrahedron, angles 105 to 115°]", "Hg1 and Hg2": "4 S at 2.55 to 2.57 Å [HgS₄ tetrahedron, angles 104 to 112°]", "S1 and S3": "2 Mg at 2.45 to 2.46 Å and 2 Hg at 2.56 to 2.57 Å", "S2": "1 Mg at 2.45 Å and 3 Hg (1 at 2.55 and 2 at 2.56 Å)", "S4": "3 Mg (2 at 2.46 and 1 at 2.47 Å) and 1 Hg at 2.57 Å"}, "lowest_mixture_of_other_formulas": [{"formula": "HgS", "space_group": "P3_221", "share_of_atoms": 0.5, "formation_energy_eV_per_atom": -0.24, "structure_is_from": "the Materials Project"}, {"formula": "MgS", "space_group": "Fm-3m", "share_of_atoms": 0.5, "formation_energy_eV_per_atom": -1.677, "structure_is_from": "the Materials Project"}], "energy_above_that_mixture_meV_per_atom": 36}, "notes_on_the_results": {"notes": ["Through its 4 S, each Mg shares corners with 5 Mg (Mg–S–Mg 110 to 116°) and 7 Hg. Through its 4 S, each Hg shares corners with 7 Mg and 5 Hg (Hg–S–Hg 105 to 109°).", "Another structure of this formula, one from Alexandria in space group Pna2_1, lies 2 meV per atom below the crystal, which counts as a tie, and has nearly the same volume.", "No moments survive from a start with parallel spins.", "The band gap is direct, at Γ."]}, "run_times": {"relaxation_and_ground_state": ["The learned potential PET-MAD, first guess at the structure, which DFT may not use (8 atoms): 15 s on 4 vCPUs (Intel Xeon).", "r²SCAN single point, 3 runs (8 atoms): from 9 s (36 k-points) to 19 s (48 k-points, spin-polarised) on 4 vCPUs (AMD EPYC), summing to 43 s.", "r²SCAN relaxation (8 atoms, 48 k-points, 4 steps): 17 s on 4 vCPUs (AMD EPYC).", "r²SCAN single point with band energies, 2 runs (8 atoms, 48 k-points): 10 s (bands at 5 k-points) and 28 s (bands at 104 k-points) on 4 vCPUs (AMD EPYC).", "r²SCAN+SOC single point with band energies (8 atoms, 36 k-points, bands at 10 k-points): 9 s on 16 vCPUs (AMD EPYC).", "Together these used 9.9 vCPU-minutes."]}}